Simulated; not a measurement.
{"formula": "CuPtCl4", "space_group": "C2/c", "property": "magnetic ground state among collinear orders", "method": {"name": "r²SCAN+U+rVV10 (U = 3 eV on Cu)", "program": "dft", "known_error": "It can choose the wrong order, or give one to a crystal that really has none, and on three antiferromagnets of divalent Cu in our tests, r²SCAN with a U made the strongest coupling 1.3 to 1.9 times the measured one. Its competing phases and elements may have used any of our builds. Put on one zero, their energies agreed within 0.13 meV per atom in nine of ten, but about one magnetic run in fifty ended in another state."}, "notes": ["The moments are spins alone, and a site's is that within a sphere whose radius is about 0.4 of its atom's shortest bond.", "A label such as Cl1 counts that element's sites, in the structure's order.", "The values with spin–orbit coupling rest on a further run, with no atom moved and the spins started along c. All the others leave it out.", "The ground state's two gaps alone don't show whether spin–orbit coupling has inverted the bands.", "In our tests on five chlorides and bromides, the gap in r²SCAN with a U was up to 1.5 eV too narrow.", "Where Cu is beyond divalent, the gap and the moments can be false: r²SCAN with a U gave both to LaCuO₃, whose films are paramagnetic metals (Wang et al., arXiv:2504.07369, 2025)."], "caution": "Some of these results are doubtful; see the notes after them.", "values": {"magnetic_order": "antiferromagnetic", "kind_of_order_is_decided_in_this_method": true, "net_moment_μB_per_formula_unit": 0.0, "site_moments_μB": {"Cu": [0.57, -0.57], "Cl1": [0.06, -0.06], "Cl2": [0.07, -0.07]}, "with_spin_orbit": {"sizes_of_spin_moments_μB": {"Cu": 0.55}}, "without_it_on_the_same_k_points": {"sizes_of_spin_moments_μB": {"Cu": 0.57}}, "list_of_orders": [{"order": "the ground state's order (spins opposed in none of the Cu–Cu pairs at 3.71 Å, all at 6.15 Å and all at 6.82 Å)", "energy_meV_per_magnetic_atom": -8.8}, {"order": "spins opposed in all of the Cu–Cu pairs at 3.71 Å, none at 6.15 Å and all at 6.82 Å", "energy_meV_per_magnetic_atom": -6.2}, {"order": "spins opposed in half of the Cu–Cu pairs at 3.71 Å, half at 6.15 Å and all at 6.82 Å", "energy_meV_per_magnetic_atom": -5.9}, {"order": "spins opposed in none of the Cu–Cu pairs at 3.71 Å, half at 6.15 Å and half at 6.82 Å", "energy_meV_per_magnetic_atom": -3.8}, {"order": "parallel spins", "energy_meV_per_magnetic_atom": 0}]}, "structure": {"cell": {"a": 9.123, "b": 8.247, "c": 7.411, "beta": 96.64}, "sites": [["Cu", "4e", 0, -0.008, 0.25], ["Pt", "4c", 0.25, 0.25, 0], ["Cl", "8f", 0.0021, 0.2121, 0.0105], ["Cl", "8f", 0.2482, 0.0275, 0.8114]], "relaxed_in": "r²SCAN+U+rVV10 (U = 3 eV on Cu)", "starting_structure": "a calculated one from the Alexandria database"}, "ground_state": {"method": "r²SCAN+U+rVV10", "program": "dft", "energy_above_hull_meV_per_atom": 59}, "notes_on_the_results": {"notes": ["By their coarse meshes of k-points, the list's energies can be several meV off.", "The crystal's relaxation moved far from the starting structure.", "Spins are parallel out to 3.71 Å, and opposed in all of the Cu–Cu pairs at 6.15 Å and in all at 6.82 Å. The spins form alternating (100) layers, 4.5 Å apart.", "This is the lowest state found from 17 collinear starts. The list's distances and energies, per Cu, are from rougher runs with fewer k-points, on the structure relaxed from parallel spins. With the full k-points, and relaxed only where that promised a gain, this state lies 8.9 meV per Cu below parallel spins. Relaxing this order promised next to no gain, so its structure is the one to which the parallel start relaxed. The list leaves out further states, from +0.4 up. In the list, the state at 0 is a metal.", "The electrons with a U may settle in several states, and this is the lowest that a search found in this cell."]}}